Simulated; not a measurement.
{"fragment": "AlH3(N(CH3)3)", "formula": "AlC3H12N", "covered_by": "F*, 12 in the cell, or 10.7 a nm²", "face": "Mo(110)", "about": "Part of a network of reactions for the thermal atomic layer deposition of Mo on itself. The slab was cut from the crystal at rev-vdW-DF2's lattice (a = 3.149 Å), and is 6.7 Å thick, with its lowest 50% of atoms held. In rev-vdW-DF2's tests of this slab with Cl, CO and an adatom, a finer k-mesh than the energies' moved an energy of adsorption by up to 0.03 eV (1.5%), a wider cell (where the site was the same) by 0.02 eV (0.8%), and more held layers by 0.02 eV (0.9%), where the percentages are of those energies' mean size. ", "method": "Plane-wave PAW DFT in our DFT code. rev-vdW-DF2 made the structures and vibrations, from starts that learned potentials proposed, and r²SCAN+rVV10, optB88-vdW and RPBE are single points on those structures. optB88-vdW is close kin to rev-vdW-DF2, so their agreement shows little. RPBE has no dispersion, so it binds large fragments too weakly, to the slab and to each other. A star marks what is adsorbed. Energies are electronic, with no zero-point energy unless they say so. PET-MAD ran with D3 dispersion. The slab is Mo64, with its lowest 32 atoms held, in a cell of 1.12 nm² by 27.5 Å, with a dipole correction. Its k-mesh is 2×2 shifted for structures and 3×3 for energies, which are extrapolated from a Gaussian smearing of 0.2 eV. Each energy had a search for lower electronic states. rev-vdW-DF2's also tested for a magnet, and the other methods have spin only where it found one. In a bond or a structure the slab's atoms are marked (s) and the layer's (l), and z is from the slab's highest atom under the layer alone. Atoms count as bonded within 1.22 times the sum of their covalent radii plus 0.1 Å, and hollows of different stacking aren't told apart. Wavenumbers are with the slab held still, so by the reduced mass the stretch of a bond to one of its atoms is too low, by up to about half where that atom is much the lighter. The layer is held still too, so the stretch of a heavy atom's bond to one of its light atoms can be several times too low. The layer's copies are spectators, and whatever the equation names is added to them. Every structure has that same count, which stay whole on the slab but are arranged anew, and its energy is taken against the layer alone, as its own search arranged it, which needn't be the lowest way. What is added can squeeze the spectators into the rest of a small cell, which can cost more than on a wide face at this coverage. Only a metal atom that is added, bare or in a complex, may bond to spectators, and not if one of its ligands is their like. Any other bond to one counts as another species, and so as another step. Whether such a layer would form, or last at a process's temperature, isn't tested here.", "the_layer_alone_in_rev-vdW-DF2": {"copies_by_their_bonds": {"F to 3 Mo": 8, "F to 2 Mo": 4}}, "known_errors": ["Against 9 binding energies of H, O and small molecules on Ru, Rh and Ir, derived from measurements, the mean absolute error was 0.33 eV (29% of the mean size) in rev-vdW-DF2, 0.49 (43%) in r²SCAN+rVV10, 0.33 (29%) in optB88-vdW and 0.29 (25%) in RPBE. In rev-vdW-DF2, all of them were too strong. RPBE's error is mostly that of NH₃ and two alkanes, which it binds too weakly or not at all. In rev-vdW-DF2, 7 differences between them of over 0.2 eV (0.61 on average) were 25% off, and 100% had the right sign. So rev-vdW-DF2 missed our pass mark (0.2 eV and 25%, with differences under 50% off and 85% right in sign). Trends between faces are barely tested. No measured case had a halogen, a precursor or a large ligand, or was on Mo or a compound.", "In all 26 whole reactions that were checked against tabulated enthalpies (of metal halides, carbonyls and RuO₄), all four methods put the way from the gaseous precursor to the film too far uphill, by a mean 1.6 to 1.9 eV a molecule (47% to 57% of the mean size). Their spread doesn't show this error, and how it's shared among the steps is unknown.", "That check is of clean faces. Among spectators only two values were checked, water's binding among O on Ru and CO's barrier to burning among O on Rh (with 0.44 of a layer, against the measured 0.5), and the mean absolute error was 0.18 eV (20% of the mean size) in rev-vdW-DF2, 0.33 (37%) in r²SCAN+rVV10, 0.18 (21%) in optB88-vdW and 0.27 (30%) in RPBE. These are too few for a pass.", "A lower arrangement may exist. A fragment that is no step's reactant has seldom had such a start.", "Of 161 random states and tops on covered faces, a search twice as long from another seed found one lower by over 0.1 eV for 29 (18%), by 1.12 eV at most, and only a higher one for 25. It found one for 1 of the 2 that had none.", "In 14 random cases with no spin in the narrower cells, VASP's r²SCAN+rVV10 gave the saddles' heights over their two ends within 0.008 eV of this program's on average (1.0% of their mean size), and 0.04 eV at worst."], "search": "The learned potential PET-MAD relaxed 56 starts, and then 32 changes to the lowest. The starts brought the free molecule down onto the layer or into a hole in it, or took its poses from the clean face, so a lower form may lie behind a barrier. Some were set aside, as it broke up (13 starts). Another learned potential relaxed the lowest again. DFT relaxed 7 of the proposed structures. The given state is from one that was taken from the path of a step.", "reaction": "AlH3(N(CH3)3)(g) → AlH3(N(CH3)3)*", "its_energy_eV": {"covered": {"rev-vdW-DF2": -3.37, "r²SCAN+rVV10": -3.71, "optB88-vdW": -3.25, "RPBE": -2.27, "range": "1.44 eV, 46% of their mean size (0.46 eV without RPBE)", "signs": "agree"}, "clean": {"rev-vdW-DF2": -3.54, "r²SCAN+rVV10": -3.95, "optB88-vdW": -3.43, "RPBE": -2.6}}, "rise_from_the_clean_face_eV": {"rev-vdW-DF2": 0.17, "r²SCAN+rVV10": 0.24, "optB88-vdW": 0.18, "RPBE": 0.32, "range": "0.15 eV, 66% of their mean size (0.07 eV without RPBE)", "signs": "agree"}, "entrance": "PET-MAD pressed the molecule through the layer onto the slab and lifted it off in several ways, and DFT relaxed only the highest point of the lowest one or two, with the height of its centre held and springs that keep its bonds from stretching far, which can raise it. A point whose layer then moved by over 0.8 Å is passed over, so the easiest way in may be lower. It lay 3.3 Å from the slab, and at -0.35 eV against the free molecule in rev-vdW-DF2. So no clear barrier over the gas was seen, but the potential may hide one further in.", "in_rev-vdW-DF2": {"bonded": "Al to 3 Mo; H to 1 Mo (×3)", "bonded_on_the_clean_face": "Al to 3 Mo; H to 1 Mo (×3)", "bonds_to_the_slab_Å": {"Al1–Mo(s)": [2.61, 2.62, 2.63], "H15–Mo(s)": [1.85], "H16–Mo(s)": [1.86], "H17–Mo(s)": [1.85]}, "own_bonds_Å": {"Al1–N6": 1.98, "C2–N6": 1.49, "N6–C7": 1.49, "N6–C11": 1.49, "Al1–H15": 1.76, "Al1–H16": 1.77, "Al1–H17": 1.77}, "bader_charge_e": 0.3, "bader_charges_e": {"Al1": 2.02, "C2": 0.27, "N6": -1.16, "C7": 0.27, "C11": 0.27}, "work_function_eV": {"the_layer_alone": 5.59, "with_it": 3.81}, "wavenumbers_cm-1": "41 49 59 149 154 165 235 262 273 286 287 390 406 407 417 451 561 670 798 969 971 1034 1085 1087 1133 1167 1170 1221 1222 1232 1393 1398 1402 1419 1429 1434 1435 1437 1444 1458 1459 1465 2938 2939 2943 3020 3023 3024 3042 3045 3047", "to_the_nearest_spectators_Å": ["H17–F(l) 2.61", "H16–F(l) 2.67", "H15–F(l) 2.80"], "structure_Å": "Al1 0.00 0.00 1.85; C2 0.16 1.36 4.32; H3 0.17 1.35 5.43; H4 1.10 1.79 3.94; H5 -0.68 1.96 3.96; N6 0.03 -0.04 3.82; C7 1.18 -0.87 4.27; H8 1.08 -1.89 3.88; H9 1.21 -0.90 5.37; H10 2.12 -0.43 3.90; C11 -1.26 -0.64 4.30; H12 -1.26 -0.66 5.40; H13 -1.36 -1.66 3.90; H14 -2.10 -0.03 3.93; H15 -1.47 0.96 1.67; H16 -0.17 -1.75 1.68; H17 1.59 0.76 1.69; Mo(s) -0.41 -1.63 -0.16; Mo(s) -1.37 0.97 -0.19; Mo(s) 1.43 0.86 -0.15; F(l) 1.78 3.36 1.67; F(l) -2.62 -2.83 1.67; F(l) -3.75 2.58 1.51"}, "doubts": ["Some of these results are doubtful; see the notes after them."], "notes_on_the_results": {"doubts": ["In rev-vdW-DF2 1 of 7 starts of AlH3(N(CH3)3)* didn't stay as they were. The lowest of those bonded to a spectator, or changed or pushed off one, 0.16 eV below the given state, which may be short-lived.", "On PET-MAD 13 of 56 starts of AlH3(N(CH3)3)* broke up, so it may split where it reaches the slab, as most of those starts put it in a ready hole in the layer. Its state is only the lowest that stayed whole.", "In rev-vdW-DF2 1 of 3 starts of AlH3(N(CH3)3)* on the clean face didn't stay as they were. The lowest of those became AlH2(N(CH3)3)* + H*, 0.11 eV above the given state, which may be short-lived.", "On PET-MAD 71 of 112 starts of AlH3(N(CH3)3)* on the clean face broke up, so it may split as it lands. Its state is only the lowest that stayed whole."]}, "run_times": ["a search for a fragment's layers with the learned potential PET-MAD (90 atoms): 5,253 s on 16 vCPUs (AMD EPYC).", "anneals by molecular dynamics, and relaxations with a learned potential, and not DFT (76 atoms): 202 s on one shared H100.", "relaxations with a learned potential, and not DFT, 2 runs (76 to 93 atoms): 2 to 3 s each on one shared H100.", "rev-vdW-DF2 relaxation of a slab in our DFT code, 12 runs (76 to 93 atoms): 44 to 911 s each on 16 vCPUs (AMD EPYC, Intel Xeon).", "rev-vdW-DF2 single point on a slab in our DFT code, with a search for lower electronic states, 5 runs (76 to 93 atoms): 57 to 724 s each on 16 vCPUs (AMD EPYC, Intel Xeon).", "a search for a fragment's poses with the learned potential PET-MAD (81 atoms): 736 s on 16 vCPUs (Intel Xeon).", "a search for a fragment's poses among spectators with the learned potential PET-MAD (93 atoms): 897 s on 16 vCPUs (AMD EPYC).", "r²SCAN+rVV10 single point on a slab in our DFT code, with a search for lower electronic states, 3 runs (76 to 93 atoms): 173 to 630 s each on 16 vCPUs (AMD EPYC, Intel Xeon).", "optB88-vdW single point on a slab in our DFT code, with a search for lower electronic states, 3 runs (76 to 93 atoms): 61 to 236 s each on 16 vCPUs (AMD EPYC, Intel Xeon).", "RPBE single point on a slab in our DFT code, with a search for lower electronic states, 3 runs (76 to 93 atoms): 53 to 136 s each on 16 vCPUs (AMD EPYC, Intel Xeon).", "rev-vdW-DF2 force constants of an adsorbate by finite differences in our DFT code, 3 runs (93 atoms): 757 to 1,927 s each on 16 vCPUs (AMD EPYC, Intel Xeon).", "rev-vdW-DF2 relaxation with a molecule's height held in our DFT code, with the learned potential PET-MAD choosing the steps, 2 runs (93 atoms): 173 to 188 s each on 16 vCPUs (AMD EPYC)."]}